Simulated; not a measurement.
{"formula": "Ti2Te3", "space_group": "P2_1/m", "property": "electric field gradients and quadrupole couplings", "method": {"name": "r²SCAN+rVV10", "program": "dft", "known_error": "In our tests on 74 crystals, none a known magnet or with a U, 83 quadrupole couplings lay typically 10% from the measured ones, but small ones can be far off, and in four salts with nearly degenerate d orbitals Fe's Mössbauer splittings were mostly 1.6 to 3 times too large."}, "notes": ["The gradients are for atoms at rest. Vzz is the tensor's principal value of largest size. A coupling is the size of eQVzz/h, for the isotope's tabulated quadrupole moment Q (Stone, IAEA, INDC(NDS)-0833, 2021). A site's number counts its element's sites in the structure's order.", "Spin–orbit coupling is left out, which can move the gradients at and beside Te. In our tests it moved some heavy elements' by next to nothing, and Bi's in Bi₂Se₃ by over half.", "The gradients are those of the magnetic state, whose order, uneven filling of the orbitals or slight distortion can give a site a gradient or an asymmetry that the structure's symmetry forbids. Where it makes a site's atoms differ, the largest is given. An NQR line leaves out the hyperfine field of that order, which would split it.", "The remaining notes are on the crystal's structure and ground state.", "r²SCAN+rVV10 can give a metal moments that are too large, or that the real one lacks, and can choose the wrong order."], "caution": "Some of these results are doubtful; see the notes after them.", "values": {"sites": {"Ti1": {"Vzz_1e21_V_per_m2": -3.09, "asymmetry": 0.34, "Vzz_axis": "at 24° to its shortest bond (to Te)", "isotope": "49Ti", "quadrupole_coupling_size_MHz": 18.4, "highest_NQR_line_MHz": 3.9}, "Ti2": {"Vzz_1e21_V_per_m2": -1.91, "asymmetry": 0.87, "Vzz_axis": "at 46° to its shortest bond (to Te)", "isotope": "49Ti", "quadrupole_coupling_size_MHz": 11.4, "highest_NQR_line_MHz": 2.24}, "Te1": {"Vzz_1e21_V_per_m2": 6.11, "asymmetry": 0.28}, "Te2": {"Vzz_1e21_V_per_m2": -8.95, "asymmetry": 0.37}, "Te3": {"Vzz_1e21_V_per_m2": -6.13, "asymmetry": 0.55}}}, "structure": {"cell": {"a": 7.034, "b": 3.835, "c": 9.748, "beta": 103.43}, "sites": [["Ti", "2e", 0.1208, 0.25, 0.1474], ["Ti", "2e", 0.2971, 0.25, 0.5033], ["Te", "2e", 0.5214, 0.25, 0.3092], ["Te", "2e", 0.7429, 0.25, 0.0074], ["Te", "2e", 0.9709, 0.25, 0.656]], "relaxed_in": "r²SCAN+rVV10", "starting_structure": "a calculated one from the Open Quantum Materials Database"}, "ground_state": {"method": "r²SCAN+rVV10", "program": "dft", "energy_above_hull_meV_per_atom": 0, "magnetic_order": "ferromagnetic", "kind_of_order_is_decided_in_this_method": false}, "notes_on_the_results": {"notes": ["At Te1, Te2 and Te3, a coarser mesh of k-points may change the gradient by up to a quarter, or by 0.04 × 10²¹ V/m² where it is small.", "Where the asymmetry is near 1, Vzz's sign and axis say little.", "The remaining notes are on the crystal's structure and ground state.", "The magnetic order is undecided, since the lowest states are too close to rank with confidence."]}, "run_times": {"this_property": ["r²SCAN+rVV10 single point with electric field gradients, 2 runs (10 atoms, spin-polarised): 84 s (756 k-points) and 2.8 min (1,540 k-points) on 16 vCPUs (AMD EPYC)."]}}